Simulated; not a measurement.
{"formula": "VO", "space_group": "Pmmn", "property": "lattice thermal conductivity", "of": {"temperature_K": 600}, "method": {"name": "the phonons' Boltzmann equation with three-phonon, four-phonon and isotope scattering but none by spins, and wave-like tunnelling between branches, on forces from r²SCAN+U", "program": "The DFT code, phono3py 4.13 and FourPhonon 1.3, with our own scripts for the force constants", "known_error": "In our test of r²SCAN near 300 K on 44 crystals that are bonded in three dimensions, it lay typically 13% above single crystals' measured values and 50% above polycrystals', and one in ten was off by a factor of 2. None of those was a metal or a magnet, or held hydrogen."}, "notes": ["The conductivity is a mean over directions, for the perfect lattice as it is at 0 K, whether or not that survives to this temperature.", "The force constants were fitted to the forces in 90 randomly displaced supercells, with Born charges found by perturbation theory with PBEsol+U, on the crystal as relaxed in that, with a U of 2.4 eV on V.", "The forces are those of the antiferromagnetic state that was calculated, at 0 K. Heat that the spins carry is left out, and so is their scattering of phonons. That scattering would lower the lattice's part, above all where the spins are disordered. In our test at 300 K, MnF₂, MnO and MnTe, and NiO and Fe₂O₃ with a U, came out at 0.7 to 1.4 times their measured conductivities, but Cr₂O₃ at 3.4 times.", "The strongest bonds set the cubic forces' share, which says little of a loosely held atom.", "The carriers' medians are weighted by the heat that each mode carries, and that of the free path needn't be the product of the other two. These medians follow whichever modes still carry the heat, so more scattering can raise them.", "Branches are counted from the lowest at each wavevector.", "The phonons' mesh has 3,757 wavevectors, and a listed mode's share of the heat is that of all its equivalent wavevectors together. The modes nearest Γ also stand for the longer waves that the mesh misses, so their shares, and those of the lowest frequencies, depend on the mesh.", "Tunnelling between branches is in the conductivity, and is left out of the shares of the heat and of the medians.", "The grains' walls are taken to scatter every phonon. The values by axis within one grain have the bulk crystal's tunnelling.", "The heat capacity and the diffusivity too are the vibrations' alone.", "Wavevectors q are in the reciprocal axes of the conventional cell.", "The remaining notes are on the crystal's structure and ground state.", "In our tests on oxides, the gap in r²SCAN with a U missed measured ones by 0.5 eV on average, and was about as often too wide as too narrow.", "r²SCAN+U can choose the wrong magnetic order, or give one to a crystal that really has none."], "caution": "The crystal's structure or ground state is in some doubt; see the notes after the results.", "structure": {"origin_choice": 2, "cell": {"a": 3.149, "b": 4.299, "c": 2.958}, "sites": [["V", "2a", 0.25, 0.25, 0.2146], ["O", "2b", 0.25, 0.75, 0.2818]], "relaxed_in": "r²SCAN+U (U = 1 eV on V)", "starting_structure": "a calculated one from the Materials Project"}, "values": {"conductivity_W_per_m_K": 26, "conductivity_by_axis_W_per_m_K": {"a": 31, "b": 25, "c": 23}, "isotopically_pure_conductivity_W_per_m_K": 26, "conductivity_in_100_nm_grains_W_per_m_K": 17, "conductivity_by_axis_within_one_100_nm_grain_W_per_m_K": {"a": 21, "b": 17, "c": 15}, "frequency_below_which_heat_is_carried_in_100_nm_grains_cm-1": {"50%": 164, "90%": 274}, "percent_of_heat_by_the_lowest_three_branches_in_100_nm_grains": 80, "lattice_thermal_diffusivity_mm2_per_s": 6.8, "isochoric_heat_capacity_MJ_per_m3_K": 3.88, "heat_carriers": {"median_free_path_nm": 29, "median_speed_km_per_s": 3.6, "median_lifetime_ps": 6.4, "percent_of_heat_capacity_that_carries_half_the_heat": 3.0}, "frequency_below_which_heat_is_carried_cm-1": {"50%": 135, "90%": 244}, "percent_of_heat_by_frequency_cm-1": {"0 to 50": 16, "50 to 100": 17, "100 to 150": 24, "150 to 200": 24, "200 to 250": 11, "250 to 300": 5, "over 300": 4}, "percent_of_heat_by_branch": {"1": 47, "2": 24, "3": 15, "4": 4, "5": 5, "6": 2, "7 to 12": 2}, "modes_that_carry_the_most_heat": [{"branch": 2, "at": "q = (1/17, 0, 1/17)", "equivalent_wavevectors": 4, "frequency_cm-1": 34, "speed_km_per_s": 3.8, "lifetime_ps": 270, "percent_of_heat": 2.6}, {"branch": 1, "at": "q = (1/17, 1/13, 1/17)", "equivalent_wavevectors": 8, "frequency_cm-1": 39, "speed_km_per_s": 3.6, "lifetime_ps": 140, "percent_of_heat": 2.3}, {"branch": 1, "at": "q = (1/17, 0, 1/17)", "equivalent_wavevectors": 4, "frequency_cm-1": 31, "speed_km_per_s": 3.5, "lifetime_ps": 200, "percent_of_heat": 1.7}, {"branch": 1, "at": "q = (0, 0, 1/17)", "equivalent_wavevectors": 2, "frequency_cm-1": 22, "speed_km_per_s": 3.3, "lifetime_ps": 330, "percent_of_heat": 1.6}, {"branch": 1, "at": "q = (1/17, 0, 0)", "equivalent_wavevectors": 2, "frequency_cm-1": 22, "speed_km_per_s": 3.6, "lifetime_ps": 310, "percent_of_heat": 1.6}, {"branch": 2, "at": "q = (0, 1/13, 0)", "equivalent_wavevectors": 2, "frequency_cm-1": 20, "speed_km_per_s": 3.4, "lifetime_ps": 300, "percent_of_heat": 1.3}, {"branch": 1, "at": "q = (0, 1/13, 0)", "equivalent_wavevectors": 2, "frequency_cm-1": 20, "speed_km_per_s": 3.4, "lifetime_ps": 310, "percent_of_heat": 1.3}, {"branch": 3, "at": "q = (1/17, 1/13, 0)", "equivalent_wavevectors": 4, "frequency_cm-1": 62, "speed_km_per_s": 7.1, "lifetime_ps": 34, "percent_of_heat": 1.1}], "heat_capacity_weighted_anharmonic_linewidth_percent_of_frequency": 1.5, "cubic_forces_at_classical_thermal_displacements_percent_of_harmonic": 24, "four_phonon_percent_of_heat_carrying_phonons_scattering": 12, "tunnelling_percent_of_conductivity": 1}, "ground_state": {"method": "r²SCAN+U", "program": "dft", "energy_above_hull_meV_per_atom": 0, "magnetic_order": "antiferromagnetic"}, "notes_on_the_results": {"notes": ["The conductivity would be 16% higher without four-phonon scattering, and 2% lower in the relaxation-time approximation.", "Our own correction for the longest sound waves, which phono3py's mesh samples poorly, gives 6% of the conductivity.", "By the fitted force constants, the lowest optical mode at Γ is 196 cm⁻¹, moving the atoms mostly along a, with 82% of its kinetic energy on V and 18% on O; and the lowest mode of the waves that double the cell, at q = (0, 1/2, 0), is 136 cm⁻¹, moving the atoms mostly along a, with 76% of its kinetic energy on V and 24% on O.", "A separate calculation of its harmonic spectrum, by frozen waves, found no imaginary mode at its own wavevectors.", "The remaining notes are on the crystal's structure and ground state.", "The crystal's relaxation began in space group P4/nmm with 4 atoms in the primitive cell, and didn't keep that symmetry.", "The lowest calculated mixture of competing phases rests on the fitted energy of V, with which that metal's compounds are usually off by 0.1 eV for each of its atoms, and seldom by over 0.3. Alloys and other metal-rich compounds of V are left out in r²SCAN+U, and one of them might lower the mixture."]}, "run_times": {"this_property": ["Drawing of randomly displaced supercells: 1 s on 4 vCPUs (AMD EPYC).", "r²SCAN+U single point, 74 runs (spin-polarised): from 13 s (24 atoms, 12 k-points) to 48 s (40 atoms, 2×2×2 k-mesh) on 4 vCPUs (AMD EPYC), summing to 35 min.", "r²SCAN+U single point, 20 runs (spin-polarised): from 14 s (32 atoms, 16 k-points) to 31 s (40 atoms, 24 k-points) on 16 vCPUs (AMD EPYC), summing to 6.3 min.", "PBEsol+U single point, 2 runs (8 atoms, spin-polarised): 9 s (120 k-points) and 13 s (490 k-points) on 4 vCPUs (AMD EPYC).", "PBEsol+U relaxation (8 atoms, 120 k-points, spin-polarised, 8 steps): 16 s on 4 vCPUs (AMD EPYC).", "PBEsol+U single point with band energies, 3 runs (8 atoms, 490 k-points, spin-polarised): from 10 s (bands at 7 k-points) to 14 s (bands at 16 k-points) on 4 vCPUs (AMD EPYC), summing to 36 s.", "PBEsol+U DFPT permittivity and Born charges with their ground state (8 atoms, 200 k-points, 800-point k-mesh for the field's response in a reduced basis, 1,120-point k-mesh for the sum of the electric susceptibility, spin-polarised): 99 s on 16 vCPUs (AMD EPYC).", "phono3py and FourPhonon, phonon Boltzmann transport with three-phonon scattering and randomly sampled four-phonon processes, after a fit of force constants to given forces (4 atoms, 3,757 three-phonon q-points): 5.4 min on 16 vCPUs (AMD EPYC).", "Together these used 6.0 vCPU-hours."]}}